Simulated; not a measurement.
{"formula": "Li2Ga3SbO8", "space_group": "R-3m", "property": "refractive index and optical absorption", "method": {"name": "r²SCAN by independent particles, moved to HSE06's gap, without excitons, local fields, phonons or spin–orbit coupling", "program": "dft", "known_error": "In our tests on 54 crystals with direct gaps over 1.2 eV, it missed the refractive index measured below the gap by 3% on average, while Abbe numbers were about a quarter too high, and absorption near the edge was often only half the measured."}, "notes": ["If p, d or f levels of Sb form a band edge, spin–orbit coupling mixes them, which can brighten a weak or forbidden transition, though not one that parity forbids.", "The remaining notes are on the crystal's structure and ground state.", "The gap in r²SCAN is typically 20 to 30% too narrow, by our tests."], "values": {"refractive_index_at_long_wavelengths": 1.81, "electronic_permittivity": 3.29, "refractive_index_at_589_nm": 1.84, "refractive_index_at_589_nm_by_polarisation": {"across c": 1.83, "along c": 1.86}, "birefringence_at_long_wavelengths": 0.028, "birefringence_at_589_nm": 0.03, "abbe_number": 49, "onset_of_direct_absorption_at_1_per_μm_eV": 5.18, "onset_above_band_gap_eV": 0.46, "onset_of_direct_absorption_at_10_per_μm_eV": 5.74, "direct_absorption_at_589_nm_per_μm": 0, "efficiency_of_an_ideal_solar_cell_0.5_μm_thick_by_direct_absorption_percent": 0.0}, "structure": {"cell": {"a": 5.877, "c": 14.786}, "sites": [["Li", "6c", 0, 0, 0.3681], ["Ga", "9d", 0.5, 0, 0.5], ["Sb", "3a", 0, 0, 0], ["O", "6c", 0, 0, 0.2325], ["O", "18h", 0.1525, 0.8475, 0.0848]], "relaxed_in": "r²SCAN", "starting_structure": "a calculated one, made by putting other elements into a structure from the Materials Project or the Crystallography Open Database and relaxing it with the learned potential PET-OMat"}, "ground_state": {"method": "r²SCAN", "program": "dft", "energy_above_hull_meV_per_atom": 20, "magnetic_order": "none"}, "notes_on_the_results": {"notes": ["Every transition is moved up by 1.06 eV, which makes the least direct gap 4.78 eV, as in HSE06. The band gap in HSE06 is 4.72 eV, and without phonons nothing is absorbed between the two.", "The transition across r²SCAN's least direct gap, at Γ, is forbidden or nearly so: its Kane energy 2|p|²/m is under 0.01 eV. The first transition at that point whose mean Kane energy is 1 eV or more lies 0.38 eV higher.", "Direct absorption that is under 1 per μm, but can still matter in a thick piece, begins at the least direct gap of 4.78 eV.", "The polarisations' onsets lie close together: their spread, from where one reaches 1 per μm to where all do, is 0.08 eV.", "Up to 12 eV, the mean ε₂, smoothed by 0.1 eV, has peaks of 1.3 at 6.8 eV and 4.8 at 10.8 eV.", "The onsets share the error of HSE06's gap. In our tests on crystals other than halides to which it gave 4 to 6 eV, HSE06 missed 14 measured band gaps by 0.4 eV on average, nearly always too narrow, and 28 edges of absorption by as much, either way."]}, "run_times": {"this_property": ["HSE06 single point with band energies (14 atoms, 50 k-points, bands at 2 k-points): 12 s on 16 vCPUs (Intel Xeon 6975P-C).", "r²SCAN single point with independent-particle optics (14 atoms, 5×5×5 k-mesh, 90 bands, k·p interpolation between the k-points): 19 s on 4 vCPUs (AMD EPYC).", "r²SCAN single point with independent-particle optics (14 atoms, 5×5×5 k-mesh, 1 k-point for the optics, 23 empty bands): 6 s on 4 vCPUs (AMD EPYC).", "Together these used 4.9 vCPU-minutes."]}}